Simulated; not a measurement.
{"formula": "BaGe2", "space_group": "I4_1/amd", "property": "relaxed structure and ground state", "method": {"name": "vdW-DF3-opt2", "program": "VASP 6.6.1", "in_general": "The crystal is relaxed with density functional theory in VASP, a plane-wave PAW code, using vdW-DF3-opt2, a nonlocal van der Waals functional, with spin. DFT starts from a learned potential's guess (PET-MAD or PET-OMat) where that lies near the starting structure, and from the starting structure too where the guess goes far. A few collinear magnetic orders are tried wherever a moment survives, and the relaxation keeps the starting symmetry unless such an order lowers it. All this is at 0 K, for perfectly ordered crystals, without zero-point energy, spin–orbit coupling or a Hubbard U. VASP gives the energies, forces and stresses, and our own optimiser moves the atoms and the cell, with the stress corrected for the finite cutoff."}, "structure": {"origin_choice": 2, "cell": {"a": 4.756, "c": 14.771}, "sites": [["Ba", "4a", 0, 0.75, 0.125], ["Ge", "8e", 0, 0.25, 0.2916]], "relaxed_in": "vdW-DF3-opt2", "starting_structure": "a measured one from the Crystallography Open Database", "before_relaxation": {"space_group": "I4_1/amd", "origin_choice": 2, "cell": {"a": 4.769, "c": 14.737}, "sites": [["Ba", "4a", 0, 0.75, 0.125], ["Ge", "8e", 0, 0.25, 0.2918]]}}, "values": {"volume_Å3_per_atom": 27.84, "density_g_per_cm3": 5.62, "formation_energy_eV_per_atom": -0.577, "band_gap_eV": 0.0, "magnetic_order": "none"}, "measured": ["Measured at an unlisted temperature: a = 4.769 Å and c = 14.737 Å (Zeitschrift für Naturforschung B 35, 397, 1980; COD 7221343). That crystal was made under high pressure. The relaxed volume is 0.3% smaller. In the measured cell, the relaxed fractional coordinates put every atom within 0.01 Å of its measured place."], "notes_on_the_results": {"notes": ["Relaxed BaGe₂: space group I4_1/amd, 6 atoms in the primitive cell, 27.84 Å³ per atom, 5.62 g/cm³", "Neighbours: Ba has 12 Ge (4 at 3.42 and 8 at 3.58 Å). Ge has 3 Ge (1 at 2.46 and 2 at 2.68 Å) and 6 Ba (2 at 3.42 and 4 at 3.58 Å).", "Formation energy: −0.577 eV per atom, from bcc Ba (space group Im-3m) and Ge (space group Fd-3m).", "Magnetism: no moments survive from a start with parallel spins.", "Band gap (vdW-DF3-opt2): none, so it is a metal. The density of states at the Fermi level, averaged over about 0.1 eV, is 0.40 per eV per atom."]}, "run_times": {"this_calculation": ["VASP, vdW-DF3-opt2 single point, 2 runs (6 atoms): 27 s (32 k-points, spin-polarised, light settings) and 67 s (288 k-points) on 16 vCPUs.", "The learned potential PET-OMat, finite-difference Hessian to precondition DFT's relaxation (6 atoms): 9 s on 4 vCPUs (Intel Xeon).", "VASP, vdW-DF3-opt2 relaxation (6 atoms, 147 k-points, 4 steps): 2.1 min on 16 vCPUs (Intel Xeon).", "VASP, vdW-DF3-opt2 single point with band energies (6 atoms, 256 k-points, bands at 87 k-points): 89 s on 16 vCPUs (AMD EPYC).", "Together these used 83 vCPU-minutes."]}}